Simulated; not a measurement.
{"formula": "SrPtBi3", "space_group": "Pmn2_1", "property": "plasma frequency and Fermi velocity", "method": {"name": "r²SCAN+rVV10", "program": "Our DFT code and BoltzTraP2 26.3.1", "known_error": "In our tests on 28 metals, its plasma frequencies missed the measured ones by 13% in the median and were mostly too high, most of all in the magnets Fe and FeSn, at 1.7 and 2.6 times the measured."}, "notes": ["BoltzTraP2 interpolated the bands from 791 irreducible k-points. The sums over the Fermi surface are at 300 K, without spin–orbit coupling. The plasma frequency is Drude's, unscreened. All electrons are taken to have one mean free path λ, which isn't calculated. Correlations that make electrons heavier are left out."], "values": {"plasma_frequency_eV": 3.55, "rms_fermi_velocity_1e5_m_per_s": 5.62, "resistivity_times_mean_free_path_1e-16_ohm_m2": 24.7, "lowest_plasma_frequency_eV": 3.3, "highest_plasma_frequency_eV": 3.77, "resistivity_times_mean_free_path_along_best_axis_1e-16_ohm_m2": 23.7, "resistivity_times_mean_free_path_along_worst_axis_1e-16_ohm_m2": 26.8}, "structure": {"cell": {"a": 7.057, "b": 6.464, "c": 6.531}, "sites": [["Sr", "2a", 0, 0.174, 0], ["Pt", "2a", 0, 0.5956, 0.2664], ["Bi", "2a", 0, 0.8861, 0.569], ["Bi", "4b", 0.2423, 0.3136, 0.4644]], "relaxed_in": "r²SCAN+rVV10", "starting_structure": "a calculated one from the Alexandria database"}, "ground_state": {"method": "r²SCAN+rVV10", "program": "our DFT code", "energy_above_hull_meV_per_atom": 97, "magnetic_order": "none"}, "repeats": [{"of": "a sum over the Fermi surface", "report": ["Fermi surface at 300 K, on the structure that our DFT code relaxed, by BoltzTraP2 on VASP's bands in r²SCAN+rVV10 without spin–orbit coupling.", "The plasma frequency is 3.77 eV along c, 3.56 along b and 3.30 along a, with a root mean square of 3.55. The root-mean-square velocity is 5.62 × 10⁵ m/s. On its own k-mesh and at 300 K, this sum has 0.45 states per eV and atom at the Fermi level.", "With one mean free path for all electrons, the resistivity times that path is 23.7 × 10⁻¹⁶ Ω m² along c, 23.9 along b and 26.8 along a, with a harmonic mean of 24.7.", "Each run chooses its own uniform k-mesh, which here has 5,096 points, so part of any difference from another run may be the mesh's."], "run_times": {"this_calculation": ["BoltzTraP2, band interpolation and Boltzmann transport, 4 runs (10 atoms, 6 bands): from 4 s (54 irreducible k-points) to 7 s (791 irreducible k-points) on 4 vCPUs (Intel Xeon), summing to 22 s."]}}], "notes_on_the_results": {"notes": ["The plasma frequency is 3.77 eV along c, 3.56 along b and 3.30 along a, with a root mean square of 3.55. On their own k-mesh, these sums have 0.45 states per eV and atom at the Fermi level.", "The resistivity times λ is 23.7 × 10⁻¹⁶ Ω m² along c, 23.9 along b and 26.8 along a, with a harmonic mean of 24.7."]}, "run_times": {"this_property": ["Our DFT code, r²SCAN+rVV10 single point with band energies, 7 runs (10 atoms, 150 k-points): from 15 s (bands at 54 k-points) to 71 s (bands at 791 k-points) on 16 vCPUs (AMD EPYC), summing to 4.0 min.", "BoltzTraP2, band interpolation and Boltzmann transport, 4 runs (10 atoms, 6 bands): from 4 s (54 irreducible k-points) to 6 s (791 irreducible k-points) on 4 vCPUs (Intel Xeon), summing to 18 s.", "Together these used 66 vCPU-minutes."]}}